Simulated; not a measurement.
{"formula": "MnCo2PtN", "space_group": "P4/mmm", "property": "optical response and colour of a metal", "method": {"name": "r²SCAN", "program": "dft", "known_error": "In our tests on 21 metals, its reflectance near 633 nm missed the measured one by 4 percentage points in the median, but by 19 to 28 in copper, TiN and AuAl₂, and in an earlier test by 38 in VN."}, "notes": ["The spectrum is that of independent particles, without local fields or spin–orbit coupling. The free electrons' damping isn't calculated, but taken as 0.1 eV. The transitions between bands are smeared by 0.1 eV, and their lifetimes, which would smooth peaks and dips, are left out.", "A reflectance is a flat surface's at normal incidence, and the colour is that of its mirror reflection in daylight. They and ε are means over polarisations. The film is free-standing and has that mean ε, and the sunlight is AM1.5G. The sphere is far smaller than the wavelength, and a value for a range is a mean over photon energy. The dip is the lowest clear local minimum from 390 to 750 nm, and its place is only rough.", "These are the figures of the magnetic order that is given, and can change much with that order. The plasma energy and colour can be far off if the moments are false.", "The lowest plasmon is taken as the first energy at which ε₁ rises through zero with an ε₂ under 2, or under 5 if that zero is sharp. The strongest peak of energy loss can lie far higher. Over 8 eV ε₁ often grazes zero, so the plasmon can be many eV wide, and another zero could have counted. Its energy hasn't been tested against measurement.", "The remaining notes are on the crystal's structure and ground state.", "r²SCAN can give a metal moments that are too large, or that the real one lacks, and can choose the wrong order."], "values": {"unscreened_plasma_energy_of_free_electrons_eV": 3.75, "least_unscreened_plasma_energy_over_polarisations_eV": 3.41, "polarisation_of_plasmon_and_onset": "along c", "lowest_plasmon_eV": 21.55, "interband_onset_eV": null, "reflectance_percent": {"450 nm": 48, "550 nm": 54, "633 nm": 51, "650 nm": 51}, "permittivity_at_633_nm": {"ε1": 5.7, "ε2": 20}, "dip_in_reflectance": {"wavelength_nm": 450, "reflectance_percent": 48}, "interband_ε2": {"0.5 eV": 28, "0.75 eV": 32, "1 eV": 35, "1.25 eV": 29, "1.5 eV": 24, "2 eV": 20, "3 eV": 16, "5 eV": 10}, "colour_CIELAB": {"L*": 78, "a*": -5, "b*": 3, "C*": 6}, "sunlight_absorbed_by_an_opaque_piece_percent": 45, "daylight_through_a_10_nm_film_percent": 20, "width_of_hyperbolic_range_eV": 0.0, "absorption_of_a_small_sphere_in_water_um2_per_um3": {"400 to 700 nm": 13, "700 to 1350 nm": 4.8}, "mean_interband_ε2_from_800_to_2500_nm": 30}, "structure": {"cell": {"a": 3.777, "c": 3.978}, "sites": [["Mn", "1a", 0, 0, 0], ["Co", "2e", 0, 0.5, 0.5], ["Pt", "1c", 0.5, 0.5, 0], ["N", "1b", 0, 0, 0.5]], "relaxed_in": "r²SCAN", "starting_structure": "a calculated one from the Alexandria database"}, "ground_state": {"method": "r²SCAN", "program": "dft", "energy_above_hull_meV_per_atom": 40, "magnetic_order": "ferromagnetic"}, "notes_on_the_results": {"notes": ["The free electrons' plasma energy is 3.75 eV (3.4 across c and 4.4 along c). The plasmon is given for light polarised along c, where the crystal conducts best. That polarisation's ε₁ first rises through zero at 1.84 eV, but with an ε₂ of 18 that is too damped to count as a plasmon. The lowest zero that is sharp, or has little loss, is the plasmon at 21.55 eV.", "Up to 8 eV, the mean ε₂ of the transitions between bands has a local peak of 36 at 0.9 eV. For light polarised along c, the ε₂ of the transitions between bands is already over 1 at 0.3 eV, the lowest energy that is looked at, so no onset is given. A clear window, in which it stays under 1 just above the plasmon, is looked for only where the plasmon lies under 5 eV.", "At 633 nm, depending on the polarisation, it reflects 50% across c and 52% along c, a contrast of 2 points.", "The absorption of a small sphere of it in water has no strong, clear peak between 0.5 and 5 eV, but rises to 51 μm² per μm³ by 5 eV. The sphere's plasmon needs ε₁ near −3.5 and a small ε₂.", "From 0.52 eV to 1.84 eV, ε₁ is negative for one polarisation and positive for another, and that is the widest of several such stretches. But to count as hyperbolic it has to be larger in size than ε₂ in both, and no such range is 0.05 eV wide. Within that stretch it comes nearest at 1.13 eV, where ε is 14 + 31i across c and −15 + 34i along c."]}, "run_times": {"this_property": ["r²SCAN single point with independent-particle optics (5 atoms, 1,458 k-points, 80 bands, k·p interpolation between the k-points, spin-polarised): 1.8 min on 4 vCPUs (AMD EPYC)."]}}